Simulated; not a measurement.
{"formula": "Zn5TeSe4", "space_group": "R3m", "property": "surface energy and band edges", "of": {"face": "(1 1 -2 0)", "termination": "Zn5TeSe4, with Zn5TeSe4 at 2.04 Å beneath it as cut"}, "method": {"name": "r²SCAN on a slab, with HSE06 for the band edges that are marked so", "program": "dft", "known_error": "In our tests on ten faces, ionisation energies were on average 0.4 eV off in HSE06 and 0.8 in r²SCAN, and up to 1.1 and 1.7 too low (MgO), and seven faces' affinities 0.3 and 0.4 eV off on average, and up to 0.9 and 1.2; the surface energy is untested."}, "notes": ["The cut breaks 6.8 Zn–Se (2.48 Å) and 1.7 Zn–Te (2.57 Å) bonds per nm², for the two new faces together.", "The slab is bare and stoichiometric. A learned potential (PET-OMat) chose its cut and starting positions, from which r²SCAN relaxed it, with its middle held. A reconstruction may have been missed.", "The remaining notes are on the crystal's structure and ground state.", "With spin–orbit coupling a gap in r²SCAN is usually too narrow, so it needn't be nearer the real one than the gap without."], "caution": "The crystal's structure or ground state is in some doubt; see the notes after the results.", "values": {"surface_energy_J_per_m2": 0.36, "ionisation_energy_eV": 5.12, "electron_affinity_eV": 4.13, "ionisation_energy_hse06_eV": 5.39, "electron_affinity_hse06_eV": 3.93, "gap_at_face_eV": 0.98, "tensile_surface_stress_averaged_over_directions_N_per_m": 0.3, "outer_atoms_move_out_from_slab_middle_A": {"Zn": {"least": -0.58, "greatest": -0.28}, "Te": 0.48, "Se": 0.06}}, "structure": {"cell": {"a": 4.072, "c": 49.845}, "sites": [["Zn", "3a", 0, 0, 0], ["Zn", "3a", 0, 0, 0.1946], ["Zn", "3a", 0, 0, 0.398], ["Zn", "3a", 0, 0, 0.593], ["Zn", "3a", 0, 0, 0.7963], ["Te", "3a", 0, 0, 0.6459], ["Se", "3a", 0, 0, 0.049], ["Se", "3a", 0, 0, 0.2439], ["Se", "3a", 0, 0, 0.4473], ["Se", "3a", 0, 0, 0.8456]], "relaxed_in": "r²SCAN", "starting_structure": "a calculated one from the Alexandria database", "slab": {"atoms": 80, "thickness_A": 16.3, "surface_cell": {"a": 7.05, "b": 16.78, "gamma": 81.9}}}, "ground_state": {"method": "r²SCAN", "program": "dft", "energy_above_hull_meV_per_atom": 20, "magnetic_order": "none"}, "notes_on_the_results": {"notes": ["The values leave out spin–orbit coupling, which takes the crystal's gap from 0.98 to 0.72 eV, and can move both band edges.", "The remaining notes are on the crystal's structure and ground state.", "Without spin–orbit coupling, a narrow gap in r²SCAN of a compound of Sb, Te, Hg or Tl can be too wide as well as too narrow."]}, "run_times": {"this_property": ["The learned potential PET-OMat, first guess at the structure, which DFT may not use (10 atoms): 16 s on 4 vCPUs (Intel Xeon).", "The learned potential PET-OMat, screening and relaxations of candidate slabs, 3 runs (at most 128 atoms): from 50 s (1 face) to 4.1 min (14 faces) on 16 vCPUs (AMD EPYC), summing to 6.4 min.", "r²SCAN relaxation in a fixed cell, 6 runs (cell with vacuum): from 39 s (50 atoms, 8 k-points, 4 steps) to 3.9 min (90 atoms, 8 k-points, 6 steps) on 16 vCPUs (AMD EPYC), summing to 12 min.", "r²SCAN single point, 15 runs: from 17 s (50 atoms, 3 k-points, cell with vacuum) to 8.5 min (90 atoms, 32 k-points, cell with vacuum) on 16 vCPUs (AMD EPYC), summing to 33 min.", "r²SCAN single point, 3 runs (10 atoms): from 25 s (119 k-points) to 41 s (136 k-points) on 4 vCPUs (AMD EPYC), summing to 1.8 min.", "r²SCAN single point with band energies, 3 runs (cell with vacuum): from 3.4 min (80 atoms, 8 k-points, bands at 17 k-points) to 3.9 min (90 atoms, 8 k-points, bands at 17 k-points) on 16 vCPUs (AMD EPYC), summing to 11 min.", "r²SCAN single point with band energies (10 atoms, 100 k-points, bands at 1 k-point): 13 s on 4 vCPUs (AMD EPYC).", "HSE06 single point, 4 runs: from 28 s (10 atoms, 100 k-points) to 4.1 min (60 atoms, 3 k-points, cell with vacuum) on 16 vCPUs (AMD EPYC), summing to 9.5 min.", "Together these used 19 vCPU-hours.", "These runs were for 4 cuts of its faces together."]}}